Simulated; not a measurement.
{"formula": "Li2Tl2US4", "space_group": "C2/m", "property": "refractive index and optical absorption", "method": {"name": "r²SCAN by independent particles, moved to HSE06's gap, without excitons, local fields, phonons or spin–orbit coupling", "program": "dft", "known_error": "In our test on PbTe, whose gap spin–orbit coupling nearly closes, this method falsely made it a solar cell of 28% efficiency."}, "notes": ["Spin–orbit coupling, which is left out, splits a partly filled f shell, and may change the gap and this spectrum markedly.", "The onsets share the error of HSE06's gap. We have no test on such magnets, and in our tests on four magnetic dioxides of actinides HSE06 missed the measured gap by 0.3 eV on average.", "Coordinates of k are in the reciprocal axes of the conventional cell.", "The remaining notes are on the crystal's structure and ground state.", "A partly filled 5f shell has several states in r²SCAN, and a calculation can end in one that is up to 0.1 eV per atom above the lowest, with another gap and another ranking of the magnetic orders.", "The ground state's moments on uranium are the spins alone, without the orbital moments that spin–orbit coupling brings. The real moments on uranium, and their order, may be quite different, or they may vanish.", "r²SCAN puts the filled 5f levels of uranium too high and the empty ones too low, so the real gap may be much wider than r²SCAN's.", "With spin–orbit coupling a gap in r²SCAN is usually too narrow, so it needn't be nearer the real one than the gap without.", "r²SCAN can choose the wrong magnetic order, or give one to a crystal that really has none."], "caution": "Some of these results are doubtful; see the notes after them.", "values": {"refractive_index_at_long_wavelengths": 2.4, "electronic_permittivity": 5.78, "refractive_index_at_589_nm": 2.56, "refractive_index_at_589_nm_by_polarisation": {"at 30° from a": 2.43, "at 50° from c": 2.58, "along b": 2.65}, "birefringence_at_long_wavelengths": 0.135, "birefringence_at_589_nm": 0.219, "abbe_number": null, "onset_of_direct_absorption_at_1_per_μm_eV": 2.67, "onset_above_band_gap_eV": 0.38, "onset_of_direct_absorption_at_10_per_μm_eV": 2.9, "direct_absorption_at_589_nm_per_μm": 0, "efficiency_of_an_ideal_solar_cell_0.5_μm_thick_by_direct_absorption_percent": 9.0}, "structure": {"cell": {"a": 14.797, "b": 4.116, "c": 7.437, "beta": 110.52}, "sites": [["Li", "4i", 0.3173, 0, 0.0127], ["Tl", "4i", 0.1384, 0, 0.5605], ["U", "2a", 0, 0, 0], ["S", "4i", 0.1946, 0, 0.1665], ["S", "4i", 0.4836, 0, 0.2294]], "relaxed_in": "r²SCAN", "starting_structure": "a calculated one from the Alexandria database"}, "ground_state": {"method": "r²SCAN", "program": "dft", "energy_above_hull_meV_per_atom": 27, "magnetic_order": "ferromagnetic"}, "notes_on_the_results": {"notes": ["Spin–orbit coupling takes much of r²SCAN's gap, so this spectrum, which lacks it, may be far from the real one.", "Every transition is moved up by 1.82 eV, which makes the least direct gap 2.50 eV, as in HSE06. The band gap in HSE06 is 2.29 eV, and without phonons nothing is absorbed between the two.", "The transition across r²SCAN's least direct gap, at the zone-boundary point k = (1, 0, −0.5), is forbidden or nearly so: its Kane energy 2|p|²/m is under 0.01 eV. The first transition at that point whose mean Kane energy is 1 eV or more lies 2.52 eV higher.", "Some polarisation reaches 1 per μm at 2.55 eV, and at 2.68 eV all of them do, a spread of 0.14 eV. The first polarisation lies along b and the last at 14° from a, 90° apart.", "Up to 9 eV, the mean ε₂, smoothed by 0.1 eV, has peaks of 1.4 at 2.9 eV, 2.6 at 3.3 eV and 9.9 at 6.1 eV.", "The mean index rises by 0.1985 from 656 to 486 nm, for an Abbe number of 7.8, which doesn't count, since the crystal absorbs at or near those wavelengths.", "Sunlight (AM1.5G) offers 9.2 mA/cm² above the band gap of 2.29 eV, of which a film 500 nm thick on a mirror, with no reflection at its front, absorbs 5.0 by direct transitions. With only the radiative loss of a perfect absorber with that gap, a film's efficiency would be 9.0%. That is as uncertain as the absorption near the edge.", "The shift exceeds the gap that it corrects, so the strength of the absorption near the edge is uncertain. Where that absorption is strong, the index is uncertain too, even at long wavelengths. In a magnet one shift for all transitions is crude, and those within an ion's own shell, which colour many such crystals, are missing. With Tl and uranium, spin–orbit coupling could lower the edge by anything from almost nothing to about 1.2 eV, and no value from this spectrum is corrected for that. If p, d or f levels of Tl and uranium form a band edge, spin–orbit coupling mixes them, which can brighten a weak or forbidden transition, though not one that parity forbids, and can shrink the spread between polarisations. r²SCAN misplaces the f levels of uranium, so the transitions from or to them are unreliable."]}, "run_times": {"this_property": ["HSE06 single point with band energies, 2 runs (9 atoms, 36 k-points, bands at 6 k-points, spin-polarised): 3.9 to 4.6 min each on 16 vCPUs (Intel Xeon).", "PBEsol+U single point, 2 runs (9 atoms, 12 k-points, spin-polarised): 6 to 28 s each on 4 vCPUs (Intel Xeon).", "PBEsol+U search for the lowest filling of the orbitals (9 atoms, 12 k-points, spin-polarised, light settings): 87 s on 4 vCPUs (Intel Xeon).", "r²SCAN single point with independent-particle optics, 2 runs (9 atoms, 480 k-points, spin-polarised): 4.9 min (1 k-point for the optics, 26 empty bands) and 13 min (52 empty bands, k·p interpolation between the k-points) on 16 vCPUs (Intel Xeon).", "Together these used 7.2 vCPU-hours."]}}